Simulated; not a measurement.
{"step": "Ir(C2H4)(Cp)* → Ir(Cp)* + C2H4*", "abbreviations": {"Cp": "cyclopentadienyl, C5H5"}, "face": "IrSi(011)", "about": "Part of a network of reactions for the thermal atomic layer deposition of IrSi on itself. The slab was cut from the crystal at rev-vdW-DF2's lattice (a = 5.556, b = 3.295, c = 6.265 Å), and is 7.4 Å thick, with its lowest 50% of atoms held and Si outermost. In rev-vdW-DF2 it had the lowest surface energy, by only 1 to 3%, of 38 endings of 9 low-index faces that aren't polar, each in its smallest cell, at chemical potentials midway between those of the film's equilibria with its two neighbouring solids. In rev-vdW-DF2's tests of this slab with Cl, CO and an adatom, a finer k-mesh than the energies' moved an energy of adsorption by up to 0.03 eV (1.6%), and more held layers by 0.07 eV (4.1%), where the percentages are of those energies' mean size.", "method": "Plane-wave PAW DFT in our DFT code. rev-vdW-DF2 made the structures and vibrations, from starts that learned potentials proposed, and r²SCAN+rVV10, optB88-vdW and RPBE are single points on those structures. optB88-vdW is close kin to rev-vdW-DF2, so their agreement shows little, and RPBE has no dispersion, so it binds large fragments too weakly. A star marks what is adsorbed. Each fragment is alone in its cell on a clean face, where a film that grows is crowded and rough. Energies are electronic, with no zero-point energy unless they say so. The slab is Ir48Si48, with its lowest 48 atoms held, in a cell of 1.57 nm² by 25 Å, with a dipole correction. Its k-mesh is 2×2 shifted for structures and 2×2 shifted for energies, which are extrapolated from a Gaussian smearing of 0.2 eV. Each energy had a search for lower electronic states. rev-vdW-DF2's also tested for a magnet, and the other methods have spin only where it found one. Wavenumbers are with the slab held still, so by the reduced mass the stretch of a bond to one of its atoms is too low, by up to about half where that atom is much the lighter. Reactants and products are each at their lowest found, and apart, from runs that aren't among those timed here. Atoms count as bonded within 1.22 times the sum of their covalent radii plus 0.1 Å, and hollows of different stacking aren't told apart.", "search": "The learned potential PET-MAD began 32 scans, and refined the lowest, which it also tried at 24 other places. Another learned potential climbed from 32 copies of the lowest tops. DFT tried 2 of the lowest paths, and a lower one may exist. Moves between sites and conformers are taken to be faster than the step. One calculator jumped between all these structures, which is the likely cause of any warning on its trajectory's energy.", "known_errors": ["Against 15 barriers of small molecules on Ru, Rh, Ir and NiAl, derived from measurements (three are those of functionals that match molecular beams, one of them RPBE), the mean absolute error was 0.41 eV (46% of the mean size) in rev-vdW-DF2, 0.50 (55%) in r²SCAN+rVV10, 0.35 (39%) in optB88-vdW and 0.16 (18%) in RPBE. On average rev-vdW-DF2 put the 7 from the gas 0.56 eV (77%) too low, the 5 splittings on the surface 0.29 eV (31%) too low and the 3 recombinations 0.28 eV (22%) too high. In rev-vdW-DF2, 29 differences between them of over 0.2 eV (0.87 on average) were 58% off, and 86% had the right sign. So rev-vdW-DF2 missed our pass mark (0.2 eV and 25%, with differences under 50% off and 85% right in sign). RPBE met it. Trends between faces are barely tested. No measured case had a halogen, a precursor or a large ligand, or was on Mo or a silicide.", "In all 26 whole reactions that were checked against tabulated enthalpies (of metal halides, carbonyls and RuO₄), all four methods put the way from the gaseous precursor to the film too far uphill, by a mean 1.6 to 1.9 eV a molecule (47% to 57% of the mean size). Their spread doesn't show this error, and how it's shared among the steps is unknown.", "A random 162 steps were searched again on PET-MAD alone, about three times as hard and from another seed. In rev-vdW-DF2 its top was over 0.1 eV lower (about 14% of a typical barrier) in 24, and that much higher in 11. Only 10 of the lower ones were converged saddles that lead to the products, and those were at most 0.5 eV lower.", "As a test of the program alone, VASP made r²SCAN+rVV10 single points on the same structures for 1099 steps of smaller fragments without spin. Its barriers differed from our DFT code's by a mean 0.004 eV (0.6% of their mean size), and by at most 0.03."], "outcome": "The top is a saddle that was converged on DFT's forces, with a negative curvature along its mode. DFT relaxations from its two sides gave the structures before and after it. Those could stop at 0.05 eV/Å, so either may be a shelf and no true minimum.", "top_above_the_reactants_eV": {"rev-vdW-DF2": 0.6, "r²SCAN+rVV10": 0.53, "optB88-vdW": 0.71, "RPBE": 0.67, "range": "0.18 eV, 29% of their mean size (0.18 eV without RPBE)"}, "reaction_energy_eV": {"rev-vdW-DF2": -0.88, "r²SCAN+rVV10": -1.15, "optB88-vdW": -0.74, "RPBE": -1.13, "range": "0.41 eV, 42% of their mean size (0.41 eV without RPBE)", "signs": "agree"}, "rates": {"about": "By transition-state theory, at kT/h over the highest in free energy of the top and the two sides, with no tunnelling, diffusion or count of equivalent paths. Where two fragments meet, a constant is per site, and is to be multiplied by both coverages. The adsorbate's atoms vibrate harmonically on a rigid slab, with imaginary modes and those under 50 cm⁻¹ raised to that, which understates the entropy of what is loosely bound.", "°C": [200, 300, 400], "forward": {"rev-vdW-DF2_zero_point_change_to_the_top_eV": -0.05, "rev-vdW-DF2_prefactor_over_the_top_at_300_°C_per_s": "1.8e+12", "log10_rate_constant_per_s": {"rev-vdW-DF2": [6.3, 7.4, 8.1], "r²SCAN+rVV10": [7.1, 8.0, 8.7], "optB88-vdW": [5.1, 6.4, 7.3], "RPBE": [5.6, 6.8, 7.6], "range": [2.0, 1.6, 1.4], "range_without_RPBE": [2.0, 1.6, 1.4]}}, "backward": {"rev-vdW-DF2_zero_point_change_to_the_top_eV": -0.02, "rev-vdW-DF2_prefactor_over_the_top_at_300_°C_per_s": "3.0e+12", "log10_rate_constant_per_s": {"rev-vdW-DF2": [-3.1, -0.4, 1.6], "r²SCAN+rVV10": [-5.2, -2.1, 0.1], "optB88-vdW": [-2.8, -0.1, 1.8], "RPBE": [-6.4, -3.1, -0.8], "range": [3.6, 3.0, 2.6], "range_without_RPBE": [2.4, 2.0, 1.7]}}}, "in_rev-vdW-DF2": {"apart": {"Ir(C2H4)(Cp)*": "Ir to 2 Ir and 2 Si", "Ir(Cp)*": "Ir to 2 Ir and 2 Si", "C2H4*": "C to 1 Si; C to 1 Ir"}, "along_the_path": {"before": {"eV_against_the_top_on_the_structures_mesh": -0.4, "parting_Ir1–C5_Å": 2.21, "bonded": "Ir to 2 Ir and 2 Si; C to 1 Ir"}, "top": {"eV_against_the_top_on_the_structures_mesh": 0.0, "parting_Ir1–C5_Å": 2.65, "bonded": "Ir to 2 Ir and 2 Si; C to 1 Ir (×2)"}, "after": {"eV_against_the_top_on_the_structures_mesh": -0.67, "parting_Ir1–C5_Å": 3.36, "bonded": "Ir to 2 Ir and 2 Si; C to 1 Ir (×2)"}}, "at_the_top": {"bonds_to_the_slab_Å": {"Ir1–Si(s)": [2.36, 2.41], "Ir1–Ir(s)": [2.8, 2.85], "C2–Ir(s)": [2.15], "C5–Ir(s)": [2.47]}, "own_bonds_Å": {"C2–C5": 1.5, "Ir1–C8": 2.28, "Ir1–C10": 2.21, "C8–C10": 1.43, "Ir1–C12": 2.21, "C10–C12": 1.44, "Ir1–C14": 2.23, "C12–C14": 1.44, "Ir1–C16": 2.26, "C8–C16": 1.43, "C14–C16": 1.44}, "bader_charge_e": -0.46, "bader_charges_e": {"Ir1": -0.26, "C2": -0.08, "C5": -0.15, "C8": -0.07, "C10": -0.08, "C12": -0.08, "C14": -0.09, "C16": -0.09}, "work_function_eV": {"clean": 4.95, "with_it": 4.06}, "d_band_centre_of_the_bonded_atoms_when_clean_eV": -2.1, "largest_move_of_a_slab_atom_Å": 0.25, "wavenumbers_cm-1": "172i 49 59 65 116 128 146 172 224 281 306 317 346 467 551 562 591 728 799 802 808 814 838 882 897 954 978 983 989 1013 1037 1039 1092 1093 1179 1240 1321 1328 1390 1394 1399 1408 2885 2951 2979 3032 3123 3133 3141 3147 3154", "structure_Å": "Ir1 0.00 0.00 1.62; C2 3.29 -1.71 1.42; H3 3.59 -0.66 1.60; H4 3.89 -2.35 2.10; C5 1.83 -1.91 1.66; H6 1.56 -1.66 2.69; H7 1.45 -2.92 1.45; C8 0.20 1.69 3.14; H9 0.85 2.55 3.01; C10 -1.15 1.58 2.67; H11 -1.70 2.34 2.12; C12 -1.65 0.28 3.06; H13 -2.66 -0.08 2.86; C14 -0.60 -0.42 3.73; H15 -0.66 -1.42 4.15; C16 0.55 0.45 3.77; H17 1.52 0.21 4.21; Ir(s) -0.74 0.74 -0.98; Ir(s) 1.23 -1.23 -0.63; Si(s) -1.08 -1.48 0.13; Si(s) 1.45 1.15 0.07; Ir(s) 3.85 -2.18 -0.61"}}, "run_times": ["a search for a fragment's poses with the learned potential PET-MAD (113 atoms): 750 s on 16 vCPUs (AMD EPYC).", "a search for a step's saddles with the learned potential PET-MAD (113 atoms): 2,534 s on 16 vCPUs (Intel Xeon).", "rev-vdW-DF2 search for a saddle and its ends in our DFT code, with the learned potential PET-MAD choosing the steps (113 atoms): 1,639 s on 16 vCPUs (Intel Xeon).", "rev-vdW-DF2 relaxation of a slab in our DFT code (96 atoms): 55 s on 16 vCPUs (AMD EPYC).", "rev-vdW-DF2 single point on a slab in our DFT code, with a search for lower electronic states, 3 runs (96 to 113 atoms): 29 to 277 s each on 16 vCPUs (AMD EPYC).", "r²SCAN+rVV10 single point on a slab in our DFT code, with a search for lower electronic states, 2 runs (96 to 113 atoms): 116 to 155 s each on 16 vCPUs (AMD EPYC).", "optB88-vdW single point on a slab in our DFT code, with a search for lower electronic states, 2 runs (96 to 113 atoms): 31 to 101 s each on 16 vCPUs (AMD EPYC).", "RPBE single point on a slab in our DFT code, with a search for lower electronic states, 2 runs (96 to 113 atoms): 21 to 96 s each on 16 vCPUs (AMD EPYC, Intel Xeon).", "searches for saddles and their ends with a learned potential, and not DFT (113 atoms): 9 s on one shared H100.", "rev-vdW-DF2 force constants of an adsorbate by finite differences in our DFT code, 3 runs (113 atoms): 707 to 3,584 s each on 16 vCPUs (AMD EPYC, Intel Xeon)."]}